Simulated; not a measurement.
{"formula": "Ag5Au6Al", "space_group": "Cmmm", "property": "plasma frequency and Fermi velocity", "method": {"name": "r²SCAN", "program": "The DFT code and BoltzTraP2 26.3.1", "known_error": "In our tests on 28 metals, its plasma frequencies missed the measured ones by 13% in the median and were mostly too high, most of all in the magnets Fe and FeSn, at 1.7 and 2.6 times the measured."}, "notes": ["BoltzTraP2 interpolated the bands from 3292 irreducible k-points. The sums over the Fermi surface are at 300 K, without spin–orbit coupling. The plasma frequency is Drude's, unscreened. All electrons are taken to have one mean free path λ, which isn't calculated. Correlations that make electrons heavier are left out."], "structure": {"cell": {"a": 4.119, "b": 12.426, "c": 8.039}, "sites": [["Ag", "2a", 0, 0, 0], ["Ag", "4i", 0, 0.3333, 0], ["Ag", "4j", 0, 0.3317, 0.5], ["Au", "4l", 0, 0.5, 0.2646], ["Au", "8n", 0, 0.1632, 0.2541], ["Al", "2d", 0, 0, 0.5]], "relaxed_in": "r²SCAN", "starting_structure": "a calculated one from the Alexandria database"}, "values": {"plasma_frequency_eV": 7.48, "rms_fermi_velocity_1e5_m_per_s": 11.7, "resistivity_times_mean_free_path_1e-16_ohm_m2": 10.6, "lowest_plasma_frequency_eV": 7.28, "highest_plasma_frequency_eV": 7.74, "resistivity_times_mean_free_path_along_best_axis_1e-16_ohm_m2": 9.86, "resistivity_times_mean_free_path_along_worst_axis_1e-16_ohm_m2": 11.3}, "ground_state": {"method": "r²SCAN", "program": "dft", "energy_above_hull_meV_per_atom": 23, "magnetic_order": "none"}, "notes_on_the_results": {"notes": ["The plasma frequency is 7.74 eV along a, 7.42 along c and 7.28 along b, with a root mean square of 7.48. On their own k-mesh, these sums have 0.27 states per eV and atom at the Fermi level.", "The resistivity times λ is 9.86 × 10⁻¹⁶ Ω m² along a, 10.9 along c and 11.3 along b, with a harmonic mean of 10.6."]}, "run_times": {"this_property": ["r²SCAN single point with band energies, 14 runs (12 atoms, 240 k-points): from 15 s (bands at 192 k-points) to 34 s (bands at 658 k-points) on 16 vCPUs, summing to 6.0 min.", "BoltzTraP2, band interpolation and Boltzmann transport, 4 runs (12 atoms, 7 bands): from 10 s (81 irreducible k-points) to 16 s (1,224 irreducible k-points) on 4 vCPUs (AMD EPYC), summing to 46 s.", "BoltzTraP2, band interpolation and Boltzmann transport (12 atoms, 7 bands, 3,292 irreducible k-points): 49 s on 32 vCPUs (AMD EPYC).", "Together these used 2.1 vCPU-hours."]}}